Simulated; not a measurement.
{"formula": "LaAg4Ga8", "space_group": "I4/mmm", "property": "optical response and colour of a metal", "method": {"name": "r²SCAN", "program": "dft", "known_error": "In our tests on 21 metals, its reflectance near 633 nm missed the measured one by 4 percentage points in the median, but by 19 to 28 in copper, TiN and AuAl₂, and in an earlier test by 38 in VN."}, "notes": ["The spectrum is that of independent particles, without local fields or spin–orbit coupling. The free electrons' damping isn't calculated, but taken as 0.1 eV. The transitions between bands are smeared by 0.1 eV, and their lifetimes, which would smooth peaks and dips, are left out.", "A reflectance is a flat surface's at normal incidence, and the colour is that of its mirror reflection in daylight. They and ε are means over polarisations. The film is free-standing and has that mean ε, and the sunlight is AM1.5G. The sphere is far smaller than the wavelength, and a value for a range is a mean over photon energy.", "r²SCAN puts the filled d bands of Ag too high, so any transitions from them begin too low, in a true metal by some tenths of an eV. r²SCAN misplaces the f levels of La, so the transitions from or to them are unreliable.", "The lowest plasmon is taken as the first energy at which ε₁ rises through zero with an ε₂ under 2, or under 5 if that zero is sharp. The strongest peak of energy loss can lie far higher. Over 8 eV ε₁ often grazes zero, so the plasmon can be many eV wide, and another zero could have counted. Its energy hasn't been tested against measurement."], "structure": {"cell": {"a": 9.163, "c": 5.719}, "sites": [["La", "2a", 0, 0, 0], ["Ag", "8f", 0.25, 0.25, 0.25], ["Ga", "8i", 0.3562, 0, 0], ["Ga", "8j", 0.2879, 0.5, 0]], "relaxed_in": "r²SCAN", "starting_structure": "a guess, made by putting other elements into a structure that a learned potential had relaxed, and scaling its cell"}, "values": {"unscreened_plasma_energy_of_free_electrons_eV": 4.82, "least_unscreened_plasma_energy_over_polarisations_eV": 4.42, "polarisation_of_plasmon_and_onset": "along c", "lowest_plasmon_eV": 12.65, "interband_onset_eV": null, "reflectance_percent": {"450 nm": 69, "550 nm": 70, "633 nm": 73, "650 nm": 73}, "permittivity_at_633_nm": {"ε1": -19, "ε2": 26}, "interband_ε2": {"0.5 eV": 129, "0.75 eV": 78, "1 eV": 73, "1.25 eV": 52, "1.5 eV": 40, "2 eV": 25, "3 eV": 14, "5 eV": 4.3}, "plasmonic_quality_−ε1/ε2_at_633_nm": 0.7, "colour_CIELAB": {"L*": 87, "a*": 1, "b*": 2, "C*": 2}, "sunlight_absorbed_by_an_opaque_piece_percent": 26, "daylight_through_a_10_nm_film_percent": 16, "width_of_hyperbolic_range_eV": 0.0, "absorption_of_a_small_sphere_in_water_um2_per_um3": {"400 to 700 nm": 11, "700 to 1350 nm": 2.6}, "mean_interband_ε2_from_800_to_2500_nm": 69}, "ground_state": {"method": "r²SCAN", "program": "dft", "energy_above_hull_meV_per_atom": 89, "magnetic_order": "none"}, "notes_on_the_results": {"notes": ["The free electrons' plasma energy is 4.82 eV (4.4 across c and 5.5 along c). The plasmon is given for light polarised along c, where the crystal conducts best. With the transitions between bands, the lowest plasmon lies at 12.65 eV, where that polarisation's ε₁ rises through zero and ε₂, with the free electrons' part, is 0.78.", "For light polarised along c, the ε₂ of the transitions between bands is already over 1 at 0.3 eV, the lowest energy that is looked at, so no onset is given. A clear window, in which it stays under 1 just above the plasmon, is looked for only where the plasmon lies under 5 eV.", "At 633 nm, depending on the polarisation, it reflects 72% across c and 75% along c, a contrast of 3 points.", "The absorption of a small sphere of it in water has no strong, clear peak between 0.5 and 5 eV, but rises to 107 μm² per μm³ by 5 eV. The sphere's plasmon needs ε₁ near −3.5 and a small ε₂."]}, "run_times": {"this_property": ["r²SCAN single point with independent-particle optics (13 atoms, 256 k-points, 128-point k-mesh for the optics, 179 bands, k·p interpolation between the k-points): 2.7 min on 4 vCPUs (AMD EPYC)."]}}